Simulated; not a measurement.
{"formula": "MnPtRhO6", "space_group": "P-31c", "property": "Bader charges", "method": {"name": "r²SCAN, with Bader's analysis of the density", "program": "our DFT code", "known_error": "In our tests on over 100 crystals, our DFT code's and VASP's mean charges of an element differed by 0.01 e in the median, and by about 0.3 e at most, in perchlorates, where our DFT code's match a calculation with all the electrons."}, "notes": ["A Bader charge is not an oxidation state: in a salt it's usually smaller, and in an alloy it also counts how the atoms share the space.", "Our own script averages the atoms' charges, and gives any maximum of the density on a bond between two like atoms of a non-metal or metalloid to those atoms.", "Electrons between the atoms, as in an electride, count as an atom's unless the density has a maximum there.", "The values leave out spin–orbit coupling.", "The remaining notes are on the crystal's structure and ground state.", "Without a U, r²SCAN can turn an insulating oxide or halide with moments into a metal.", "The magnetic orders were compared without spin–orbit coupling, which is strong on Rh, and can change which is lowest.", "r²SCAN can give a metal moments that are too large, or that the real one lacks, and can choose the wrong order."], "caution": "The crystal's structure or ground state is in some doubt; see the notes after the results.", "values": {"mean_charges_e": {"Mn": 1.98, "Pt": 1.73, "Rh": 1.63, "O": -0.89}, "mean_basin_volumes_Å3": {"Mn": 7.2, "Pt": 11.6, "Rh": 10.4, "O": 10.0}}, "structure": {"cell": {"a": 4.975, "c": 8.348}, "sites": [["Mn", "2b", 0, 0, 0], ["Pt", "2c", "1/3", "2/3", 0.25], ["Rh", "2d", "2/3", "1/3", 0.25], ["O", "12i", 0.0019, 0.3331, 0.6197]], "relaxed_in": "r²SCAN", "starting_structure": "a calculated one from the Alexandria database"}, "ground_state": {"method": "r²SCAN", "program": "our DFT code", "energy_above_hull_meV_per_atom": 169, "magnetic_order": "ferrimagnetic"}, "notes_on_the_results": {"notes": ["The remaining notes are on the crystal's structure and ground state.", "The Mn ions lie on a symmetry axis and, by a rough count from the net moment, may have their d level partly filled. Uniform strains that split it led to no clearly lower state, but no run started from a Jahn–Teller distortion that alternates from ion to ion. So r²SCAN could have missed a gap that needs such a distortion, or an order of the orbitals or charges."]}, "run_times": {"this_property": ["Our DFT code, r²SCAN single point with Bader charges (18 atoms, 600 k-points, spin-polarised): 33 s on 16 vCPUs (AMD EPYC)."]}}